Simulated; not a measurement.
{"formula": "RhAs3", "space_group": "Im-3", "property": "plasma frequency and Fermi velocity", "method": {"name": "r²SCAN", "program": "The DFT code and BoltzTraP2 26.3.1", "known_error": "In our tests on 28 metals, its plasma frequencies missed the measured ones by 13% in the median and were mostly too high, most of all in the magnets Fe and FeSn, at 1.7 and 2.6 times the measured."}, "caution": "Some of these results are doubtful; see the notes after them.", "structure": {"cell": {"a": 8.499}, "sites": [["Rh", "8c", 0.25, 0.25, 0.25], ["As", "24g", 0, 0.1457, 0.3485]], "relaxed_in": "r²SCAN", "starting_structure": "a measured one from the Crystallography Open Database"}, "values": {"plasma_frequency_eV": null, "rms_fermi_velocity_1e5_m_per_s": null, "resistivity_times_mean_free_path_1e-16_ohm_m2": null}, "ground_state": {"method": "r²SCAN", "program": "dft", "energy_above_hull_meV_per_atom": 0, "magnetic_order": "none"}, "notes_on_the_results": {"notes": ["BoltzTraP2 interpolated the bands from 647 irreducible k-points. The sums over the Fermi surface are at 300 K, without spin–orbit coupling. The plasma frequency is Drude's, unscreened. All electrons are taken to have one mean free path λ, which isn't calculated. Correlations that make electrons heavier are left out. The figures below failed a check, so they are only a guide, and aren't given as values.", "The plasma frequency is 0.23 eV in all directions. The root-mean-square velocity is 3.09 × 10⁵ m/s.", "The resistivity times λ is 3600 × 10⁻¹⁶ Ω m² in all directions. A product of over 999 isn't given as a value, since it is only rough, and the k-mesh's noise can make it far too low.", "With under 0.02 states per eV and atom at the Fermi level the sums are unsure, since the k-meshes may miss or misjudge such small pockets of carriers. The valence and conduction bands overlap by next to nothing, if at all, so the number of carriers depends strongly on the temperature.", "The remaining notes are on the crystal's structure and ground state.", "The ground state's bands, in r²SCAN, touch or overlap only slightly, and that functional can close a real gap."]}, "run_times": {"this_property": ["r²SCAN single point with band energies (16 atoms, 6×6×6 k-mesh, bands at 23 k-points): 20 s on 4 vCPUs (AMD EPYC).", "r²SCAN single point with band energies, 8 runs (16 atoms, 6×6×6 k-mesh): from 10 s (bands at 45 k-points) to 46 s (bands at 647 k-points) on 16 vCPUs (AMD EPYC), summing to 3.2 min.", "BoltzTraP2, band interpolation and Boltzmann transport, 5 runs (16 atoms, 6 bands): from 2 s (45 irreducible k-points) to 5 s (647 irreducible k-points) on 4 vCPUs (Intel Xeon), summing to 14 s.", "Together these used 54 vCPU-minutes."]}}